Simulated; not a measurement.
{"formula": "LaNb2Os2", "space_group": "I4/mmm", "property": "orbital make-up of the electronic states", "method": {"name": "r²SCAN, with Löwdin's projections of the states", "program": "our DFT code", "known_error": "In our tests on 61 crystals, our DFT code and VASP agreed within 0.05 eV on a centre and 1 point on a share nine times in ten, but another choice of orbitals often changes a share by 10 to 60% of itself, and typically moves a centre by 0.1 eV, or by 0.3 for an early metal's d and 0.7 for a metal's p."}, "notes": ["Our DFT code projects the states on free atoms' orbitals, made orthogonal by Löwdin's method, and our own script averages over energy, so counts and shares are approximate.", "A shell's centre is the mean energy of the middle 80% of its filled states, over all its element's atoms, and its marks are the means around their 10% and 90% points. Its count includes its share of the bonds, so a formally empty shell has one too.", "Energies are from the Fermi level, and states are counted down to −12 eV, or −17 for La 5d and Nb 4d. A shell may have gaps between its marks, so its centre is a mean and needn't be a level. Weight in a distant band can pull a mark far out, and the centre too.", "Densities of states are of both spins, and are converged to about 5%, except beside narrow peaks and in dips. Those at the Fermi level are averaged over about 0.1 eV, so beside a steep edge they take in its tail.", "The rest of the states lies in shells that aren't named, such as most elements' outer s, or in no orbital, as between the atoms. Most metals' empty p shells aren't projected on, so their neighbours' counts and shares take in part of that weight.", "The d shell of La is wide enough to take in part of the neighbours' states, so its weight in the filled states and at the Fermi level can be too high.", "The f shell of La is empty in the free atom, so its count is mixed in from other states, and its weight in the filled states and at the Fermi level depends much on the projection.", "These states are calculated without spin–orbit coupling, which would split Os 5d."], "values": {"filled_shells": {"La 5d": {"electrons_per_atom": 2.1, "centre_eV": -2.25, "lower_mark_eV": -4.4, "upper_mark_eV": -0.3}, "La 4f": {"electrons_per_atom": 0.2, "centre_eV": -1.92, "lower_mark_eV": -3.6, "upper_mark_eV": -0.3}, "Nb 4d": {"electrons_per_atom": 4.2, "centre_eV": -2.42, "lower_mark_eV": -4.1, "upper_mark_eV": -0.4}, "Os 5d": {"electrons_per_atom": 6.9, "centre_eV": -2.72, "lower_mark_eV": -3.9, "upper_mark_eV": -1.2}}, "states_at_the_fermi_level_per_eV_per_atom": 0.62, "mean_states_per_eV_per_atom_in_ranges_from_the_fermi_level": {"−1.5 to 0 eV": 0.81, "−0.3 to 0 eV": 0.86, "0 to 0.3 eV": 0.55, "0 to 1.5 eV": 0.78}, "shares_at_the_fermi_level_percent": {"Nb 4d": 44, "Os 5d": 22, "La 5d": 19, "La 4f": 2, "the rest": 14}, "states_at_the_fermi_level_per_eV_per_atom_of_its_element": {"La 5d": 0.58, "La 4f": 0.057, "Nb 4d": 0.69, "Os 5d": 0.34}}, "structure": {"cell": {"a": 4.445, "c": 10.685}, "sites": [["La", "2a", 0, 0, 0], ["Nb", "4d", 0, 0.5, 0.25], ["Os", "4e", 0, 0, 0.3786]], "relaxed_in": "r²SCAN", "starting_structure": "a calculated one from the Open Quantum Materials Database"}, "ground_state": {"method": "r²SCAN", "program": "our DFT code", "energy_above_hull_meV_per_atom": 0, "magnetic_order": "none"}, "notes_on_the_results": {"notes": ["Within 1.5 eV of the Fermi level the density of states, per eV and atom and averaged over about 0.1 eV, is highest (1.20) at −0.35 eV. Within 1.5 eV of the Fermi level it is lowest (0.51) at +0.20 eV."]}, "run_times": {"this_property": ["Our DFT code, r²SCAN single point with density of states (5 atoms, 9×9×9 k-mesh, 16×16×16 k-mesh for the density of states): 40 s on 4 vCPUs (Intel Xeon)."]}}